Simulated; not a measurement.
{"formula": "Cu3Ti2Ta2O12", "space_group": "C2/m", "property": "orbital make-up of the electronic states", "method": {"name": "r²SCAN+U (U = 3 eV on Cu and 1.4 eV on Ti), with Löwdin's projections of the states", "program": "our DFT code", "known_error": "In our tests on eleven compounds of Cr to Ni, VASP's U, which acts on other orbitals than our DFT code's, gave the d states 1 to 9 points more of the valence edge, in one made the lowest empty state another band's, and moved the d states' centre up by up to 0.4 eV and the anion's p down by up to 0.6 in the five where those were compared, while another choice of orbitals often changes a share by 10 to 60% of itself."}, "notes": ["Our DFT code projects the states on free atoms' orbitals, made orthogonal by Löwdin's method, and our own script averages over energy, so counts and shares are approximate.", "A shell's centre is the mean energy of the middle 80% of its filled states, over all its element's atoms, and its marks are the means around their 10% and 90% points. Its count includes its share of the bonds, so a formally empty shell has one too.", "What a shell has below the lowest energy that is counted, as in the 2s bands of N, O and F, is left out, so its count can be short.", "Energies are from the valence-band top, and states are counted down to −12 eV. A shell may have gaps between its marks, so its centre is a mean and needn't be a level. Weight in a distant band can pull a mark far out, and the centre too.", "The U lowers the filled states of the shell that it acts on and raises the empty ones, so these figures depend on its size.", "The shares of the highest filled and the lowest empty state are means over any states that are degenerate with them. Those within 0.3 eV can differ, since a flatter band nearby can outweigh that state.", "The rest of the states lies in shells that aren't named, such as most elements' outer s, or in no orbital, as between the atoms. Most metals' empty p shells aren't projected on, so their neighbours' counts and shares take in part of that weight.", "These states are calculated without spin–orbit coupling, which would split Ta 5d.", "The remaining notes are on the crystal's structure and ground state.", "In our tests on ten oxides and oxychlorides of divalent Cu, the gap in r²SCAN with a U missed measured ones by 0.4 eV on average, and was from 1.0 too narrow to 0.4 too wide.", "r²SCAN+U can choose the wrong magnetic order, or give one to a crystal that really has none."], "caution": "The crystal's structure or ground state is in some doubt; see the notes after the results.", "values": {"filled_shells": {"Cu 3d": {"electrons_per_atom": 9.2, "centre_eV": -3.4, "lower_mark_eV": -5.5, "upper_mark_eV": -1.4}, "Ti 3d": {"electrons_per_atom": 1.8, "centre_eV": -3.35, "lower_mark_eV": -5.4, "upper_mark_eV": -1.1}, "Ta 5d": {"electrons_per_atom": 2.3, "centre_eV": -4.33, "lower_mark_eV": -6.0, "upper_mark_eV": -1.6}, "O 2p": {"electrons_per_atom": 5.0, "centre_eV": -2.84, "lower_mark_eV": -5.4, "upper_mark_eV": -0.7}}, "shares_within_0.3_eV_of_the_valence_band_top_percent": {"O 2p": 75, "Cu 3d": 17, "Ti 3d": 3, "Ta 5d": 3, "the rest": 3}, "shares_within_0.3_eV_of_the_conduction_band_bottom_percent": {"Cu 3d": 54, "O 2p": 17, "Ti 3d": 15, "Ta 5d": 10, "the rest": 3}, "shares_of_the_highest_filled_state_percent": {"O 2p": 78, "Cu 3d": 16, "Ti 3d": 2, "Ta 5d": 1, "the rest": 3}, "shares_of_the_lowest_empty_state_percent": {"Cu 3d": 55, "Ti 3d": 19, "Ta 5d": 14, "O 2p": 9, "the rest": 3}}, "structure": {"cell": {"a": 10.477, "b": 7.45, "c": 7.443, "beta": 134.71}, "sites": [["Cu", "2a", 0, 0, 0], ["Cu", "2b", 0, 0.5, 0], ["Cu", "2c", 0, 0, 0.5], ["Ti", "4e", 0.25, 0.25, 0], ["Ta", "4f", 0.25, 0.25, 0.5], ["O", "4i", 0.3146, 0, 0.0025], ["O", "4i", 0.3191, 0, 0.629], ["O", "8j", 0.0001, 0.1889, 0.6833], ["O", "8j", 0.189, 0.1833, 0.1889]], "relaxed_in": "r²SCAN+U (U = 3 eV on Cu and 1.4 eV on Ti)", "starting_structure": "a calculated one from the Materials Project"}, "ground_state": {"method": "r²SCAN+U", "program": "our DFT code", "energy_above_hull_meV_per_atom": 16, "magnetic_order": "antiferromagnetic"}, "notes_on_the_results": {"notes": ["The remaining notes are on the crystal's structure and ground state.", "The electrons with a U may settle in several states, and this is the lowest that a search found in this cell."]}, "run_times": {"this_property": ["Our DFT code, r²SCAN+U single point with density of states (38 atoms, 4×4×4 k-mesh, 8×8×8 k-mesh for the density of states, spin-polarised): 2.2 min on 16 vCPUs (AMD EPYC)."]}}